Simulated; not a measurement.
{"film": "Ru", "face": "Ru(10-11)", "precursor": "Ru(PhEt)(chd)", "co_reactants": ["H2"], "abbreviations": {"PhEt": "ethylbenzene, C8H10", "chd": "1,3-cyclohexadiene, C6H8", "C6H6": "benzene, C6H6"}, "about": "A calculated cycle of thermal atomic layer deposition (ALD), in growth on one face of the film itself, so it says nothing of nucleation on another material. Its values are calculated, and use a measurement only where they say so. The precursor and the process may never have been tried, and volatility wasn't calculated. * marks an adsorbed species, (g) a gas and (s) a solid. Formulas show which atoms are joined, and no multiple bonds.", "caveat": "In rev-vdW-DF2's tests of this slab with Cl, CO and an adatom, a finer k-mesh than the energies' moved an energy of adsorption by up to 0.02 eV (1.0%), a wider cell (where the site was the same) by 0.008 eV (0.4%), and more held layers by 0.09 eV (4.8%), where the percentages are of those energies' mean size.", "series": ["Thermal ALD on Ru(10-11) with H2, in which the metal's precursor changes", "Thermal ALD on Ru(10-11) from Ru(PhEt)(chd), in which the co-reactant changes", "Thermal ALD from Ru(PhEt)(chd) and H2, in which the film or its face changes"], "conditions": "Ru(PhEt)(chd) at 10 Pa for 2 s, then H2 at 100 Pa for 10 s, each followed by 5 s in vacuum.", "method": {"slab": "The slab was cut from the crystal at rev-vdW-DF2's lattice (a = 2.711, c = 4.276 Å), and is 6.5 Å thick, with its lowest 50% of atoms held. In rev-vdW-DF2 its surface energy is 10% above that of the lowest face that was tried, (0001).", "dft": "Plane-wave PAW DFT in our DFT code. Each adsorbed fragment and each step was calculated alone on a slab about 11 to 14 Å wide. Learned potentials proposed poses and paths, and rev-vdW-DF2 gave the structures and the adsorbates' harmonic vibrations. r²SCAN+rVV10, optB88-vdW and RPBE are single points on those. optB88-vdW is close kin to rev-vdW-DF2, so their agreement shows little. RPBE has no dispersion, and can leave a molecule unbound on those structures, which acts as a false barrier to its landing, so its kinetics means little for bulky precursors.", "network": "The steps were listed by rule: the loss of each ligand, the scissions of small fragments, chosen transfers of H and of ligands, and the ways to volatile products. A step outside that list may be faster. A metal complex or silane that any of our cycles doses is taken only in the pose in which it lands, even where a step makes it on the face. Some have a form that is lower by 0.2 to about 2 eV, so such a step can be far too slow. A larger ligand breaks down only by the one or two routes that a rough search with the learned potential PET-MAD found easiest, and takes H in one order. That choice matters: for one Ru precursor, adding other cycles' carbon fragments cut the growth 7 to 600 times, and the precursor's own deposition thousands of times.", "rates": "Harmonic transition-state theory, on the adsorbates' own modes less a saddle's lowest, with those under 50 cm⁻¹ raised to that, and ideal gases with their full entropy. There's no tunnelling, and equivalent paths count once. Diffusion and a molecule's landing in its adsorbed state are assumed to have no barrier. An atom joins or leaves a solid, with no barrier, as a bare adatom. On a flat face a lone one usually lies well above the solid, so the last ligand may leave more easily at a real step or island. A metal atom can also do so with one of the face's O, as at a kink, and in a further run with one halogen. Either can give etching, which may or may not be real. Where DFT's layers of a compound film's own elements, or of Al or Zn, gather into islands, atoms also pass straight between those and the solids, which can speed etching as well as growth, though a step's values are a lone adatom's. Other atoms first have to leave theirs.", "simulation": "Our own mean-field rate equations, with 15 sites a nm² and nothing fitted to measurements, ran from the clean face for up to 100 cycles. Residues can go on building up for thousands, so even a growth that isn't marked as still changing may later fall, or stop. By-products never return, one with a metal, Si or B but no C or H leaves no faster than its vapour pressure in that functional allows (where it isn't also a reactant, and the calculated solids and 100 Pa of O2 can make it up; RPBE's is often many powers of ten above the others', and can give false etching), and the face keeps its structure. In a cycle, residues stay on top and block the face, and a solid that their chemical potentials favour is only noted. The precursor was also run by itself, on the steps that all its cycles on this face share, and once more with its metal's carbides, nitrides, oxides and phosphides free to grow and one atomic layer of the film within reach. Any carbon of its own can also become graphite, with no barrier, in a third such run, and in no other. In those three its own O, and its N except on a nitride, are crowded as its other fragments are. No other solid has a surface of its own, so the model can miss the growth of an oxide that ends a real window. The cycles ended sooner only where they repeated exactly, or were very slow to integrate. Any others are marked as still changing if their deposit varied by over 5% plus 0.005 atoms a nm² in the last 30, unless they swing. A swing's mean can depend on the time steps. Bare foreign adatoms that are under 1e-20 a site name no solid, unless the face also holds islands of them, or bare carbon chains.", "crowding": "A fragment's binding weakens as in DFT's layers of it, or of one with the same two or more atoms other than H, and steeply beyond the densest, which a small cell can make too sharp for a large ligand. Any other, and NH3, is raised by the layer's spreading pressure times its van der Waals footprint, and if it's volatile by at most its binding. Any attraction in DFT's layers is left out, unless single atoms gather into islands. A gas with a calculated vapour pressure counts as volatile above 1e-4 Pa, a sharp switch that can itself start or stop the growth. Only this cycle's own layers lend their curves, so another cycle on this face may crowd the same fragment differently. A molecule that may lie on top of the layer takes almost no room, so one that evaporates slowly can pile up past a layer. A metal complex's saddle is raised as its reactants are, and any other by the mean of its two sides. There are no hydrogen bonds between unlike species, so NH3 and H2O are hindered too much. In 5678 of our rev-vdW-DF2 calculations of a fragment or a saddle in a layer of another, made after this rule was chosen, the mean rise was 0.52 eV, and 0.80 eV by this rule, whose mean error was 0.50 eV (77% of the rises' mean size). 40% of those layers were of O, CO, Cl or F, and 75% on pure metals. A full layer can jam, since a step's products need their whole size in it, which can give a false lack of growth. Growth can be very sensitive to those sizes: making one residue 7% smaller cut one cycle's a hundredfold, and giving fragments that differ only in H their own sizes, in place of one, moved some onsets by over 200 K, in several functionals alike. The model also assumes that H crowds only H, that bare metal atoms crowd only each other, that a co-reactant's own O, N, halogen, Si, B, Al or Zn species crowd only each other (but for O beside a halide or oxide precursor), and that all the rest crowd each other. In DFT's layers those groups do crowd each other. The assumption stands in for a real layer's defects and for reactions on top of it, so the groups' amounts can add up to more than a real face holds. One further run has a single group. Where a layer was calculated in two cells, and its lone fragment binds more strongly in the wider one than in the narrower, that gain is left out, as is any smaller repulsion."}, "checks_against_measurements": ["This model missed our pass mark against published processes (70% of each outcome right, and temperatures within 50 K, better than guessing their median and 75% in order). So did an earlier version, whose cases guided its changes. It ran at its own doses, on flat faces, and is fitted to no case, but wasn't built blind to any. Growth counted, self-limited or not, at any temperature that the paper tried, unless one foreign solid stayed favoured. The figures are rev-vdW-DF2's. Its new cases are too few for a pass. Of 6 processes that grew the metal, it grew it in 3, but all of those are just old cases with one more dose. In 6 that grew an oxide or a nitride, it grew no metal, but nothing else either. For 7 precursors, its temperatures of decomposition were a mean 219 K from the published ones (42% of the absolute temperature; +162 K with its sign), or 120 K (23%; +40 K) if their carbon can become graphite, against 85 K for guessing their median. Many of the published ones are only upper bounds, and one is disputed. On the old cases, which are no test of the changes, it grew the metal in 19 of the 24 that did (RPBE in 4, and rev-vdW-DF2 in 2 if every adsorbate crowds every other), and wrongly in 3 of the 11 that didn't. It was off by 78 K (16%; +58 K) in 18 lowest reported temperatures of growth, against 47 K for guessing, and by 267 K (50%; +255 K) in 8 of decomposition, or 126 K (24%; +37 K) with graphite, against 86 K. Temperatures outside 50 to 650 °C count as those ends, and without graphite 9 of the 15 precursors didn't decompose below 650 °C. Most of the processes that grew the metal burn the ligands of Ru, Rh or Ir, and none confirms the model's growth from a chloride, or of a silicide or an aluminide.", "The model also missed our pass mark on published processes for Co, Cu, Ni, Pt, W and four nitrides, with no silicide or aluminide among them. They were listed beforehand, but the model was then changed after runs on closely related cycles, and a few weren't calculated. In rev-vdW-DF2 it grew the metal in 13 of 15 that did (7 if every adsorbate crowds every other, and 4 in RPBE), though two of those were only a Cu precursor's own decomposition. The count stayed at 13 until more of nitrogen's steps were added, which made it 14, but that came after these results had been seen, so the gain is no test. It grew the metal in just 2 of 12 more that had been set aside as poorer tests. It grew a conducting nitride in 2 of 10 that did, and only from 450 °C. Of 28 that gave an oxide, another nitride or nothing, it wrongly grew the conductor in 11 (4 with that crowding), and nothing in 14. With O₂ or O₃ as the only co-reactant, all 12 processes of Co, Cu, Ni and W really gave oxides, but it gave the metal in 7. It was off by a mean 122 K (23% of the absolute temperature; +89 K with its sign) in 11 lowest reported temperatures of growth, most of all on the nitrides, against 79 K for guessing their median. In 11 temperatures of decomposition, many only bounds and none on Cu or Ni, it was off by 264 K (51%; +264 K), or 135 K (26%; +84 K) with graphite, against 66 K. Those figures count as 650 °C the 2 that didn't grow below that, and the 7 that didn't decompose (1 with graphite).", "Against the tabulated enthalpies of 26 whole reactions of 12 precursors (halides, carbonyls and RuO₄), for each molecule of precursor, the mean absolute error was 1.57 eV (47% of the mean size) in rev-vdW-DF2, 1.59 (47%) in r²SCAN+rVV10, 1.94 (57%) in optB88-vdW and 1.76 (52%) in RPBE. Every one was too far uphill in every method, so the methods' spread doesn't show this error. VASP repeated three of them in all but RPBE, and was a further 0.05 to 0.36 eV uphill (2% to 13% of the error). In rev-vdW-DF2, 93 differences between them of over 0.3 eV (5.1 on average) were 15% off, and 95% had the right sign. So rev-vdW-DF2 missed our pass mark (0.5 eV and 15%). For 3 that burn two precursors' ligands, the mean absolute error was 5.53 eV (8.9% of the mean size) in rev-vdW-DF2, 4.46 (7.1%) in r²SCAN+rVV10, 5.67 (9.1%) in optB88-vdW and 4.88 (7.8%) in RPBE. So rev-vdW-DF2 missed our pass mark (the same).", "Against 15 barriers of small molecules on Ru, Rh, Ir and NiAl, derived from measurements (three are those of functionals that match molecular beams, one of them RPBE), the mean absolute error was 0.41 eV (46% of the mean size) in rev-vdW-DF2, 0.50 (55%) in r²SCAN+rVV10, 0.35 (39%) in optB88-vdW and 0.16 (18%) in RPBE. On average rev-vdW-DF2 put the 7 from the gas 0.56 eV (77%) too low, the 5 splittings on the surface 0.29 eV (31%) too low and the 3 recombinations 0.28 eV (22%) too high. In rev-vdW-DF2, 29 differences between them of over 0.2 eV (0.87 on average) were 58% off, and 86% had the right sign. So rev-vdW-DF2 missed our pass mark (0.2 eV and 25%, with differences under 50% off and 85% right in sign). RPBE met it. Trends between faces are barely tested. No measured case had a halogen, a precursor or a large ligand, or was on Mo or a silicide.", "Against 9 binding energies of H, O and small molecules on Ru, Rh and Ir, derived from measurements, the mean absolute error was 0.33 eV (29% of the mean size) in rev-vdW-DF2, 0.49 (43%) in r²SCAN+rVV10, 0.33 (29%) in optB88-vdW and 0.29 (25%) in RPBE. In rev-vdW-DF2, all of them were too strong. RPBE's error is mostly that of NH₃ and two alkanes, which it binds too weakly or not at all. In rev-vdW-DF2, 7 differences between them of over 0.2 eV (0.61 on average) were 25% off, and 100% had the right sign. So rev-vdW-DF2 missed our pass mark (0.2 eV and 25%, with differences under 50% off and 85% right in sign). Trends between faces are barely tested. No measured case had a halogen, a precursor or a large ligand, or was on Mo or a compound."], "this_network": {"fragments": 77, "steps": {"with a saddle": 92, "with no saddle on their lowest proposed path": 1, "with an estimated top": 3}, "layers": 8}, "how_steps_are_given": "Each functional's list is the reaction energy and the barrier (electronic, in eV), and log10 of the rate constant per second at 200, 300 and 400 °C. All are for the bare face, and count from reactants that lie apart, so crowding changes them. A rate is the constant times each reactant's coverage, and a landing's is for one site at its dose's pressure. The bonds and the prefactor are rev-vdW-DF2's, and the prefactor goes with the electronic barrier at 300 °C. The lists of fastest steps rank only scissions, chosen transfers and desorption, and not additions or most other reverse steps, which may be faster.", "cycle": {"simulation": "rev-vdW-DF2's at 375 °C", "outcome": "self-limited growth, with solid C favoured", "its last cycle's balance for each Ru atom, to two figures, without traces but with side reactions, which an endless supply of gas can make huge": "Ru(PhEt)(chd)(g) → Ru(s) + 0.99 cyclo[C(CHCH2)CHCHCHCHCH](g) + C6H6(g) + 1.9 H2(g)", "doubt": "On a real face they may stay, or react in another way.", "route": "One closed route along that cycle's net flows, for one unit of Ru. Others run beside it, so its net reaction needn't be the balance. On balance this route takes up no H2.", "net": {"reaction": "Ru(PhEt)(chd)(g) → Ru(s) + cyclo[C(CHCH2)CHCHCHCHCH](g) + C6H6(g) + 2 H2(g)", "electronic energy, and free energy at 200, 300 and 400 °C with each gas at 1 bar, in eV": {"rev-vdW-DF2": [-2.13, -2.57, -3.0], "r²SCAN+rVV10": [0.73, -1.82, -2.26, -2.69], "optB88-vdW": [0.26, -2.29, -2.73, -3.16], "RPBE": [-0.06, -2.6, -3.04, -3.48]}, "by_other_methods": {"about": "Enthalpy at 298 K, partly from measurement. The gases and the solid's free atoms are in each method, in Gaussians, with rev-vdW-DF2's vibrations. The atoms condense by their elements' measured enthalpies of sublimation (CRC Handbook, 2000), and a compound forms from its elements in rev-vdW-DF2. It has no spin–orbit coupling, whose lowering of a heavy atom would put deposition further downhill. No rate or simulation uses it. Against the tabulated enthalpies of 12 reductions of gaseous halides and oxides by H₂, the mean absolute error was 0.46 eV (20% of the mean size) in ωB97M-V, 0.55 (23%) in ωB97M(2) and 0.35 (15%) in CCSD(T). So ωB97M-V missed our pass mark (0.5 eV and 15%). On the 26 reactions by which the slabs' methods were checked, the mean absolute error was 0.72 eV (21% of the mean size) in ωB97M-V, 0.85 (25%) in ωB97M(2) and 0.32 (9.4%) in CCSD(T). On the 3 that burn ligands, the mean absolute error was 1.68 eV (2.7% of the mean size) in ωB97M-V, 1.68 (2.7%) in ωB97M(2) and 0.32 (2.1%) in CCSD(T) (on the 1 that gave a value). No scored case had Rh or Ir.", "enthalpy_at_25_°C_eV": {"CCSD(T)": 0.52, "ωB97M-V": -0.03, "ωB97M(2)": 0.93}}}, "doses": [{"dose": "Ru(PhEt)(chd)", "sum": "Ru(PhEt)(chd)(g) → Ru(s) + cyclo[C(CHCH2)CHCHCHCHCH](g) + C6H6(g) + 2 H2(g)", "steps": [{"step": "Ru(PhEt)(chd)(g) → Ru(PhEt)(chd)*", "rev-vdW-DF2": [-2.16, 0.0, 3.7, 3.6, 3.6], "r²SCAN+rVV10": [-2.58, 0.0, 3.7, 3.6, 3.6], "optB88-vdW": [-2.11, 0.0, 3.7, 3.6, 3.6], "RPBE": [-0.05, 0.0, -1.2, -1.2, -1.2]}, {"step": "Ru(PhEt)(chd)* → Ru(cyclo[CH2CHCHCHCHCH])(PhEt)* + H*", "note": "Its top is the highest of several saddles.", "rev-vdW-DF2": [-3.46, 0.0, 13.0, 13.1, 13.1], "r²SCAN+rVV10": [-3.8, 0.0, 13.0, 13.1, 13.1], "optB88-vdW": [-3.26, 0.0, 13.0, 13.1, 13.1], "RPBE": [-2.16, 10.9, 11.3, 11.5], "bonds_at_the_saddle": "C–H 1.53 Å", "log10_prefactor": 13.1}, {"step": "Ru(cyclo[CH2CHCHCHCHCH])(PhEt)* → Ru(PhEt)* + cyclo[CH2CHCHCHCHCH]*", "rev-vdW-DF2": [-0.15, 0.26, 10.6, 11.0, 11.3], "r²SCAN+rVV10": [-0.13, 0.25, 10.6, 11.0, 11.3], "optB88-vdW": [-0.28, 0.29, 10.2, 10.7, 11.1], "RPBE": [-0.69, 0.37, 9.4, 10.0, 10.5], "bonds_at_the_saddle": "Ru–C 2.39 Å", "log10_prefactor": 13.3}, {"step": "Ru(PhEt)* → Ru(cyclo[C(CHCH3)CHCHCHCHCH])* + H*", "rev-vdW-DF2": [-0.84, 0.55, 8.3, 9.1, 9.7], "r²SCAN+rVV10": [-1.0, 0.56, 8.3, 9.0, 9.6], "optB88-vdW": [-0.62, 0.64, 7.4, 8.3, 9.0], "RPBE": [-0.03, 0.82, 5.5, 6.8, 7.7], "bonds_at_the_saddle": "C–H 1.55 Å", "log10_prefactor": 13.9}, {"step": "Ru(cyclo[C(CHCH3)CHCHCHCHCH])* → Ru* + cyclo[C(CHCH3)CHCHCHCHCH]*", "rev-vdW-DF2": [-0.2, 0.9, 2.9, 4.3], "r²SCAN+rVV10": [-0.17, 1.2, -0.1, 2.1, 3.7], "optB88-vdW": [-0.23, 1.08, 1.1, 3.1, 4.5], "RPBE": [-0.14, 1.24, -0.6, 1.7, 3.3], "bonds_at_the_saddle": "Ru–C 3.32 Å", "log10_prefactor": 12.6}, {"step": "cyclo[C(CHCH3)CHCHCHCHCH]* → cyclo[C(CHCH2)CHCHCHCHCH]* + H*", "rev-vdW-DF2": [-0.55, 0.36, 10.5, 10.9, 11.2], "r²SCAN+rVV10": [-0.67, 0.34, 10.7, 11.0, 11.3], "optB88-vdW": [0.51, 8.9, 9.6, 10.1], "RPBE": [-0.34, 0.54, 8.6, 9.4, 9.9], "bonds_at_the_saddle": "C–H 1.44 Å", "log10_prefactor": 14.1}, {"step": "cyclo[C(CHCH2)CHCHCHCHCH]* → cyclo[C(CHCH2)CHCHCHCHCH](g)", "rev-vdW-DF2": [4.04, 4.04, -23.5, -16.0, -10.7], "r²SCAN+rVV10": [4.58, 4.58, -29.2, -20.6, -14.7], "optB88-vdW": [3.76, 3.76, -20.5, -13.4, -8.5], "RPBE": [1.72, 1.72, 1.2, 4.5, 6.7], "log10_prefactor": 19.6}, {"step": "cyclo[CH2CHCHCHCHCH]* → C6H6* + H*", "rev-vdW-DF2": [-0.8, 0.26, 10.2, 10.6, 10.9], "r²SCAN+rVV10": [-0.92, 0.22, 10.6, 10.9, 11.1], "optB88-vdW": [-0.66, 0.37, 9.1, 9.7, 10.1], "RPBE": [-0.6, 8.5, 9.2, 9.6], "bonds_at_the_saddle": "C–H 1.16 Å", "log10_prefactor": 12.9}, {"step": "C6H6* → C6H6(g)", "rev-vdW-DF2": [2.67, 2.67, -11.5, -6.5, -3.0], "r²SCAN+rVV10": [3.08, 3.08, -15.8, -10.0, -6.0], "optB88-vdW": [2.39, 2.39, -8.5, -4.0, -0.9], "RPBE": [0.83, 0.83, 8.2, 9.7, 10.8], "log10_prefactor": 17.0}, {"step": "2 H* → H2*, with no saddle by assumption", "times": "2", "note": "Many starts of H2* fell apart as they relaxed on the learned potential PET-MAD, so the simulation lets it split and rejoin with no saddle, beside any path that has one. DFT didn't test that.", "reaction_energy_eV": {"rev-vdW-DF2": 0.81, "r²SCAN+rVV10": 0.92, "optB88-vdW": 0.74, "RPBE": 0.74}}, {"step": "H2* → H2(g)", "times": "2", "rev-vdW-DF2": [0.53, 0.53, 9.0, 9.9, 10.5], "r²SCAN+rVV10": [0.68, 0.68, 7.4, 8.6, 9.4], "optB88-vdW": [0.47, 0.47, 9.6, 10.4, 10.9], "RPBE": [0.32, 0.32, 11.3, 11.8, 12.1], "log10_prefactor": 14.6}, {"step": "Ru* → Ru(s)", "reaction_energy_eV": {"rev-vdW-DF2": -0.82, "r²SCAN+rVV10": -0.86, "optB88-vdW": -0.75, "RPBE": -0.7}}]}]}, "competing_reactions": {"fastest_steps_of_each_reactant_and_ligand": {"Ru(PhEt)(chd)*": [{"step": "Ru(PhEt)(chd)* → Ru(cyclo[CH2CHCHCHCHCH])(PhEt)* + H*", "values": "as above"}, {"step": "Ru(PhEt)(chd)* → Ru(cyclo[C(CHCH3)CHCHCHCHCH])(chd)* + H*", "rev-vdW-DF2": [-3.48, 0.44, 10.0, 10.6, 11.0], "r²SCAN+rVV10": [-3.83, 0.34, 11.1, 11.5, 11.7], "optB88-vdW": [-3.29, 0.6, 8.4, 9.2, 9.8], "RPBE": [-2.03, 0.86, 5.6, 6.9, 7.9], "bonds_at_the_saddle": "C–H 1.45 Å", "log10_prefactor": 14.5}, {"step": "Ru(PhEt)(chd)* → Ru(chd)* + PhEt*", "note": "Its top isn't a converged saddle, but is held where a learned potential's was.", "rev-vdW-DF2": [-3.18, 0.84, 5.0, 6.4, 7.4], "r²SCAN+rVV10": [-3.48, 0.85, 4.9, 6.3, 7.3], "optB88-vdW": [-3.05, 0.8, 5.4, 6.8, 7.7], "RPBE": [-2.04, 1.13, 1.9, 3.8, 5.2], "log10_prefactor": 13.8}, {"step": "Ru(PhEt)(chd)* → Ru(PhEt)(chd)(g)", "rev-vdW-DF2": [2.16, 2.16, -4.6, -0.6, 2.1], "r²SCAN+rVV10": [2.58, 2.58, -9.0, -4.3, -1.0], "optB88-vdW": [2.11, 2.11, -4.0, -0.2, 2.5], "RPBE": [0.05, 0.05, 13.0, 13.1, 13.1], "log10_prefactor": 18.4}], "H2*": [{"step": "H2* → 2 H*", "rev-vdW-DF2": [-0.81, 0.03, 13.0, 13.1, 13.1], "r²SCAN+rVV10": [-0.92, 0.02, 13.0, 13.1, 13.1], "optB88-vdW": [-0.74, 0.05, 12.9, 12.9, 12.9], "RPBE": [-0.74, 0.04, 13.0, 13.0, 13.0], "bonds_at_the_saddle": "H–H 1.07 Å", "log10_prefactor": 13.3}, {"step": "H2* → H2(g)", "values": "as above"}], "PhEt*": [{"step": "PhEt* → cyclo[C(CHCH3)CHCHCHCHCH]* + H*", "rev-vdW-DF2": [-0.63, 0.11, 12.7, 12.8, 12.8], "r²SCAN+rVV10": [-0.69, 0.09, 12.9, 13.0, 13.0], "optB88-vdW": [-0.63, 0.17, 12.0, 12.2, 12.4], "RPBE": [-0.51, 0.22, 11.6, 11.8, 12.0], "bonds_at_the_saddle": "C–H 1.44 Å", "log10_prefactor": 13.7}, {"step": "PhEt* → PhEt(g)", "rev-vdW-DF2": [2.81, 2.81, -11.5, -6.2, -2.5], "r²SCAN+rVV10": [3.26, 3.26, -16.3, -10.2, -5.9], "optB88-vdW": [2.56, 2.56, -8.8, -4.0, -0.6], "RPBE": [0.59, 0.59, 12.1, 13.1, 13.1], "log10_prefactor": 18.5}], "chd*": [{"step": "chd* → cyclo[CH2CHCHCHCHCH]* + H*", "rev-vdW-DF2": [-0.67, 0.0, 13.0, 13.1, 13.1], "r²SCAN+rVV10": [-0.71, 0.03, 13.0, 13.1, 13.1], "optB88-vdW": [-0.68, 0.0, 13.0, 13.1, 13.1], "RPBE": [-0.65, 0.0, 13.0, 13.1, 13.1], "bonds_at_the_saddle": "C–H 1.39 Å", "log10_prefactor": 13.1}, {"step": "chd* → chd(g)", "rev-vdW-DF2": [2.73, 2.73, -10.9, -5.7, -2.2], "r²SCAN+rVV10": [3.18, 3.18, -15.7, -9.7, -5.5], "optB88-vdW": [2.5, 2.5, -8.4, -3.7, -0.4], "RPBE": [0.89, 0.89, 8.7, 10.4, 11.6], "log10_prefactor": 18.3}]}, "the_precursor_alone": {"about": "One dose and purge of the precursor on the clean face at 400 °C, in rev-vdW-DF2's simulation.", "gases_given_off_less_taken_up_per_nm2": {"H2(g)": 9.4, "Ru(PhEt)(chd)(g)": -1.8, "C6H6(g)": 0.75, "cyclo[C(CHCH2)CHCHCHCHCH](g)": 0.19}, "left_on_each_nm2": {"CCHCHC*": 1.4, "CCHC(C)CHC*": 0.6}, "one_of_its_routes": "Ru(PhEt)(chd)(g) → Ru(s) + C6H6(g) + CCHC(C)CHCCHC* + 9/2 H2(g)", "steps": [{"step": "Ru(PhEt)(chd)(g) → Ru(PhEt)(chd)*", "values": "as above"}, {"step": "Ru(PhEt)(chd)* → Ru(cyclo[CH2CHCHCHCHCH])(PhEt)* + H*", "values": "as above"}, {"step": "Ru(cyclo[CH2CHCHCHCHCH])(PhEt)* → Ru(PhEt)* + cyclo[CH2CHCHCHCHCH]*", "values": "as above"}, {"step": "Ru(PhEt)* → Ru(cyclo[C(CHCH3)CHCHCHCHCH])* + H*", "values": "as above"}, {"step": "Ru(cyclo[C(CHCH3)CHCHCHCHCH])* → Ru* + cyclo[C(CHCH3)CHCHCHCHCH]*", "values": "as above"}, {"step": "cyclo[C(CHCH3)CHCHCHCHCH]* → cyclo[C(CHCH2)CHCHCHCHCH]* + H*", "values": "as above"}, {"step": "cyclo[C(CHCH2)CHCHCHCHCH]* → cyclo[C(CHCH)CHCHCHCHCH]* + H*", "rev-vdW-DF2": [-0.22, 9.8, 10.4, 10.8], "r²SCAN+rVV10": [0.43, 9.7, 10.3, 10.7], "optB88-vdW": [-0.16, 0.46, 9.3, 10.0, 10.5], "RPBE": [-0.16, 0.47, 9.3, 10.0, 10.4], "bonds_at_the_saddle": "C–H 1.63 Å", "log10_prefactor": 14.1}, {"step": "cyclo[C(CHCH)CHCHCHCHCH]* → cyclo[C(CHC)CHCHCHCHCH]* + H*", "rev-vdW-DF2": [-0.43, 0.38, 10.2, 10.7, 11.1], "r²SCAN+rVV10": [-0.52, 0.37, 10.3, 10.8, 11.2], "optB88-vdW": [0.48, 9.1, 9.8, 10.3], "RPBE": [-0.34, 0.47, 9.2, 9.9, 10.4], "bonds_at_the_saddle": "C–H 1.57 Å", "log10_prefactor": 14.0}, {"step": "cyclo[C(CHC)CHCHCHCHCH]* → cyclo[C(CHC)CHCCHCHCH]* + H*", "rev-vdW-DF2": [0.23, 0.83, 6.1, 7.4, 8.2], "r²SCAN+rVV10": [0.18, 0.85, 5.9, 7.2, 8.1], "optB88-vdW": [0.36, 0.96, 4.8, 6.3, 7.3], "RPBE": [0.39, 1.01, 4.3, 5.8, 6.9], "bonds_at_the_saddle": "C–H 1.64 Å", "log10_prefactor": 14.7}, {"step": "cyclo[C(CHC)CHCCHCHCH]* → cyclo[C(CHC)CCCHCHCH]* + H*", "rev-vdW-DF2": [-0.19, 0.62, 7.6, 8.6, 9.3], "r²SCAN+rVV10": [-0.26, 0.63, 7.5, 8.5, 9.3], "optB88-vdW": [-0.15, 0.65, 7.3, 8.4, 9.1], "RPBE": [-0.17, 0.65, 7.3, 8.4, 9.1], "bonds_at_the_saddle": "C–H 1.53 Å", "log10_prefactor": 14.1}, {"step": "cyclo[C(CHC)CCCHCHCH]* → CCHCHCHC(C)CHC*", "rev-vdW-DF2": [-0.38, 1.23, 0.9, 3.1, 4.7], "r²SCAN+rVV10": [-0.47, 1.34, -0.3, 2.2, 3.9], "optB88-vdW": [-0.25, 1.09, 2.3, 4.3, 5.7], "RPBE": [-0.36, 0.73, 6.2, 7.5, 8.5], "bonds_at_the_saddle": "C–C 2.37 Å", "log10_prefactor": 13.9}, {"step": "CCHCHCHC(C)CHC* → CCHC(C)CHCCHC* + H*", "rev-vdW-DF2": [-0.43, 0.83, 5.9, 7.2, 8.1], "r²SCAN+rVV10": [-0.49, 0.88, 5.4, 6.8, 7.8], "optB88-vdW": [-0.35, 0.95, 4.6, 6.1, 7.2], "RPBE": [-0.38, 0.92, 4.9, 6.4, 7.5], "bonds_at_the_saddle": "C–H 1.53 Å", "log10_prefactor": 14.5}, {"step": "cyclo[CH2CHCHCHCHCH]* → C6H6* + H*", "values": "as above"}, {"step": "C6H6* → C6H6(g)", "values": "as above"}, {"step": "2 H* → H2*, with no saddle by assumption", "times": "9/2", "values": "as above"}, {"step": "H2* → H2(g)", "times": "9/2", "values": "as above"}, {"step": "Ru* → Ru(s)", "values": "as above"}]}, "by_thermodynamics": {"about": "Each reactant's most favourable overall reaction by itself or with the film, whatever its rate, among the calculated solids and this network's gases, by rev-vdW-DF2's free energy at 300 °C.", "Ru(PhEt)(chd)": {"reaction": "Ru(PhEt)(chd)(g) → Ru(s) + 19/2 C(s) + 9/2 CH4(g)", "electronic energy, and free energy at 200, 300 and 400 °C with each gas at 1 bar, in eV": {"rev-vdW-DF2": [-5.49, -7.85, -8.28, -8.7], "r²SCAN+rVV10": [-5.65, -8.01, -8.45, -8.86], "optB88-vdW": [-5.65, -8.01, -8.45, -8.86], "RPBE": [-4.7, -7.06, -7.49, -7.91]}, "agreement": "The functionals agree on the sign at 300 °C, where they differ by up to 0.96 eV, or 12% of its mean size."}, "H2": "none"}, "decomposition_in_the_gas": {"method": "Single points in Gaussian bases in our DFT code, on PBE0-D3(BJ) structures, for the single steps that a search with the learned potential OrbMol-v2 found likeliest. Saddles have transition-state theory's rates, and bonds that break without one a ceiling, from rejoining at every collision. The rates are for 10 Pa of the vapour in 100 Pa of N2, and are forward ones alone, so less is lost where the products rejoin. Surfaces, chains and routes of several steps aren't counted, and can be far faster. Against 5 measured rates of silanes' and aluminium alkyls' eliminations at high pressure, the rates were off by a mean factor of 18.1 in ωB97M-V, 19.8 in PBE0-D3(BJ) and 86.0 in r²SCAN-D4. As free-energy barriers, in ωB97M-V, 8 differences between them of over 0.2 eV (0.68 on average) were 29% off, and 100% had the right sign. So ωB97M-V missed our pass mark (tenfold, with differences under 50% off and 85% right in sign). No transition metal's rate was checked, nor the slowing at low pressure. These rates aren't in the simulation.", "Ru(PhEt)(chd)": {"fastest_at_400_°C": "Ru(PhEt)(chd) → Ru(chd) + PhEt", "doubts": ["A cyclic diene can pass its hydrogens to the metal and on to another ligand, or lose them as H2, in several steps, which the total lacks.", "Some of these results are doubtful; see the notes after them."], "log10 of a ceiling on the calculated channels' forward rate per second at 200, 300 and 400 °C": {"ωB97M-V": [-13.6, -7.7, -3.6], "PBE0-D3(BJ)": [-13.3, -7.5, -3.4], "r²SCAN-D4": [-14.1, -8.2, -4.0], "ωB97M(2)": [-19.7, -12.7, -7.9], "CCSD(T)": [-17.2, -10.7, -6.1]}, "notes_on_the_results": {"doubts": ["ωB97M-V's energy of Ru(PhEt)(chd) → Ru(chd) + PhEt is 33 kJ/mol below CCSD(T)'s 346 (both electronic), so the main value is unsure.", "The energy of Ru(PhEt)(chd) → Ru(chd) + PhEt by ωB97M(2) lies 50 kJ/mol outside the other functionals' 311 to 319 (all electronic). Either side may be wrong."]}}, "H2": {"fastest_at_400_°C": "H2 → 2 H", "log10 of a ceiling on the calculated channels' forward rate per second at 200, 300 and 400 °C": {"ωB97M-V": [-39.8, -31.6, -25.8], "PBE0-D3(BJ)": [-38.0, -30.1, -24.5], "r²SCAN-D4": [-39.4, -31.3, -25.6], "ωB97M(2)": [-39.8, -31.6, -25.8], "CCSD(T)": [-40.2, -31.9, -26.1]}}}}, "simulated_growth": {"about": "Simulated every 25 °C. Growth is the metal's atoms a nm² in the last cycle, and counts from 0.15. It's unlimited, as in chemical vapour deposition, if it's over 30 or if a dose of the precursor by itself still deposits over a quarter as much after 200 to 1,900 s of it, on the shared steps, which lack any traps or routes that this cycle's add. That deposit may then still be changing, by tenfold or more. What one reactant deposits otherwise is named at about that share, and etching is a net loss of the metal. Such rates assume an endless supply of gas. Self-limited growth needn't be saturated, since the cycle may clear the residues that stop a reactant by itself. A window is where growth is self-limited, the metal's share of the deposit is within 9 at.% of the film's, the precursor doesn't go on depositing with its residues, and no foreign solid is named. One is named only if it's favoured at the end of every dose (in unlimited growth, of the precursor's), among the elements and the incomplete set of compounds, nearly all binary, that were calculated. The face also has to hold over one atom a nm² of each of its foreign elements, even if only in whole ligands, so a solid may be favoured within a window too. Of several, the one that gains most for each of its atoms is named, though another may be more stable. All four functionals put every checked deposition from a halide, a carbonyl or RuO4 too far uphill, by about half of its enthalpy's mean size, so a lack of growth, or etching, may be false even where they agree.", "doubt": "The precursor's carbon has no sink in the model's main runs, so any that stays shuts the face, and limits the growth by assumption. A lack of deposition by the precursor alone, or a window's upper end, is therefore no sign that it's stable. In the other limit, if its carbon can also become graphite with no barrier, which may be too easy, the precursor alone first goes on depositing at 350 °C in rev-vdW-DF2. Only bare C atoms and chains become graphite, so any other fragments can jam the face, and delay that by over 100 K.", "rev-vdW-DF2": {"outcomes": {"50 to 75 °C": "no growth of Ru", "100 to 325 °C": "no growth of Ru, with solid C favoured"}, "°C": [100, 150, 200, 250, 300, 350, 400], "Ru in a cycle": [0, 0, 0], "Ru from the precursor alone, with no sink for its carbon": [0, 0, 0, 0, 0, 0.019], "Ru from the precursor alone, if its residues can form solids, and its carbon graphite, with no barrier": [0, 0, 0.0091], "still_changing_in_the_last_cycle": "100 and 275 °C", "C left in broken ligands by its first dose": [17], "at_325_°C_where_the_cycles_give_no_growth": {"left_on_each_nm2": {"CCHC(C)CHC*": 0.49}, "most_limiting_step": "cyclo[C(CHCH2)CHCHCHCHCH]* → cyclo[C(CHCH2)CHCHCHCHCH](g), in the dose and purge of Ru(PhEt)(chd). Its barrier on the bare face is 4.04 eV. Made ten times faster both ways, it raises the growth a few cycles later from 0.075 to 0.3, the most of 13 tried that pile up no residue. Over the last 20 of 200 more cycles the mean growth is 0.3 with that haste, and 0.074 without."}}, "r²SCAN+rVV10": {"°C": [100, 150, 200, 250, 300, 350, 400], "Ru in a cycle": [0.0095, 0, 0, 0.0052, 0.025], "Ru from the precursor alone, with no sink for its carbon": [0.0054, 0, 0, 0, 0, 0, 0], "Ru from the precursor alone, if its residues can form solids, and its carbon graphite, with no barrier": [0.0054, 0, 0, 0, 0.013, 0.024], "still_changing_in_the_last_cycle": "125 to 150 °C", "at_400_°C_where_the_cycles_give_no_growth": {"most_limiting_step": "cyclo[C(CHCH2)CHCHCHCHCH]* → cyclo[C(CHCH2)CHCHCHCHCH](g), in the dose and purge of Ru(PhEt)(chd). Its barrier on the bare face is 4.58 eV. Made ten times faster both ways, it raises the growth a few cycles later from 0.082 to 0.29, the most of 21 tried that pile up no residue. Over the last 20 of 200 more cycles the mean growth is 0.28 with that haste, and 0.083 without."}}, "optB88-vdW": {"outcomes": {"50 to 75 °C": "no growth of Ru", "100 to 200 °C": "no growth of Ru, with solid C favoured"}, "°C": [100, 150, 200, 250, 300, 350, 400], "Ru in a cycle": [0, 0], "Ru from the precursor alone, with no sink for its carbon": [0.012, 0, 0, 0, 0, 0, 0.022], "Ru from the precursor alone, if its residues can form solids, and its carbon graphite, with no barrier": [0.012, 0, 0], "C left in broken ligands by its first dose": [18], "at_200_°C_where_the_cycles_give_no_growth": {"most_limiting_step": "cyclo[C(CHCH2)CHCHCHCHCH]* → cyclo[C(CHCH2)CHCHCHCHCH](g), in the dose and purge of Ru(PhEt)(chd). Its barrier on the bare face is 3.76 eV. Made ten times faster both ways, it raises the growth a few cycles later from 0.041 to 0.11, the most of 10 tried that pile up no residue. Over the last 20 of 200 more cycles the mean growth is 0.12 with that haste, and 0.041 without."}}, "RPBE": {"outcomes": {"50 to 650 °C": "no growth of Ru"}, "°C": [100, 150, 200, 250, 300, 350, 400], "Ru in a cycle": [0, 0, 0, 0.0066, 0.0095, 0.014, 0.018], "Ru from the precursor alone, with no sink for its carbon": [0, 0.0083, 0, 0.0066, 0.0095, 0.014, 0.018], "Ru from the precursor alone, if its residues can form solids, and its carbon graphite, with no barrier": [0, 0.0083, 0, 0.0066, 0.0095, 0.014, 0.018], "at_400_°C_where_the_cycles_give_no_growth": {"most_limiting_step": "Ru(PhEt)(chd)* → Ru(cyclo[CH2CHCHCHCHCH])(PhEt)* + H*, in the dose and purge of Ru(PhEt)(chd). Its barrier on the bare face is 0.42 eV. Made ten times faster both ways, it raises the growth a few cycles later from 0.018 to 0.15, the most of 9 tried that pile up no residue. Over the last 20 of 200 more cycles the mean growth is 0.15 with that haste, and 0.018 without."}}}, "one_simulated_cycle": {"about": "Only the largest amounts are given.", "doses": [{"dose": "Ru(PhEt)(chd)", "gases_given_off_less_taken_up": {"H2(g)": 0.55, "cyclo[C(CHCH2)CHCHCHCHCH](g)": 0.24}, "left_after_its_purge": {"CCHCHC*": 0.73}}, {"dose": "H2", "gases_given_off_less_taken_up": {"H2(g)": -0.053, "cyclo[C(CHCH2)CHCHCHCHCH](g)": 0.011, "C2H4(g)": 0.0077, "CH4(g)": 0.0072}, "left_after_its_purge": {"CCHC(C)CHCCHC*": 1.4, "CCHC(C)CHC*": 0.82}}]}, "simulated_window_up_to_400_°C": {"rev-vdW-DF2": "none", "r²SCAN+rVV10": "none", "optB88-vdW": "none", "RPBE": "none", "agreement": "No functional has one.", "rev-vdW-DF2, if every adsorbate crowds every other": "none", "self-limited growth, without the window's other conditions": {"rev-vdW-DF2": "350 to 400 °C", "r²SCAN+rVV10": "none", "optB88-vdW": "225 to 400 °C", "RPBE": "none"}}}